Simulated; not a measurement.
{"formula": "MgRuTaO6", "space_group": "P4_2nm", "property": "electric field gradients and quadrupole couplings", "method": {"name": "r²SCAN", "program": "dft", "known_error": "In our tests on 74 crystals, none a known magnet or with a U, 83 quadrupole couplings lay typically 10% from the measured ones, but small ones can be far off, and in four salts with nearly degenerate d orbitals Fe's Mössbauer splittings were mostly 1.6 to 3 times too large."}, "notes": ["The gradients are for atoms at rest. Vzz is the tensor's principal value of largest size. A coupling is the size of eQVzz/h, for the isotope's tabulated quadrupole moment Q (Stone, IAEA, INDC(NDS)-0833, 2021). A site's number counts its element's sites in the structure's order.", "Spin–orbit coupling is left out, which can move the gradients at and beside Ta. In our tests it moved some heavy elements' by next to nothing, and Bi's in Bi₂Se₃ by over half.", "The gradients are those of the magnetic state, whose order, uneven filling of the orbitals or slight distortion can give a site a gradient or an asymmetry that the structure's symmetry forbids. Where it makes a site's atoms differ, the largest is given. An NQR line leaves out the hyperfine field of that order, which would split it.", "The remaining notes are on the crystal's structure and ground state.", "The magnetic orders were compared without spin–orbit coupling, which is strong on Ru, and can change which is lowest.", "r²SCAN can choose the wrong magnetic order, or give one to a crystal that really has none."], "caution": "Some of these results are doubtful; see the notes after them.", "values": {"sites": {"Mg": {"Vzz_1e21_V_per_m2": 0.41, "asymmetry": 0.84, "Vzz_axis": "at right angles to c", "isotope": "25Mg", "quadrupole_coupling_size_MHz": 1.99, "highest_NQR_line_MHz": 0.54}, "Ru": {"Vzz_1e21_V_per_m2": -0.7, "asymmetry": 0.31, "isotope": "101Ru", "quadrupole_coupling_size_MHz": 7.81, "highest_NQR_line_MHz": 2.3}, "Ta": {"Vzz_1e21_V_per_m2": -8.06, "asymmetry": 0.57, "isotope": "181Ta", "quadrupole_coupling_size_MHz": 618, "highest_NQR_line_MHz": 128}, "O1": {"Vzz_1e21_V_per_m2": 5.89, "asymmetry": 0.27, "isotope": "17O", "quadrupole_coupling_size_MHz": 3.65, "highest_NQR_line_MHz": 1.08}, "O2": {"Vzz_1e21_V_per_m2": 6.17, "asymmetry": 0.46, "isotope": "17O", "quadrupole_coupling_size_MHz": 3.82, "highest_NQR_line_MHz": 1.1}, "O3": {"Vzz_1e21_V_per_m2": 6.96, "asymmetry": 0.36, "isotope": "17O", "quadrupole_coupling_size_MHz": 4.31, "highest_NQR_line_MHz": 1.26}}}, "structure": {"cell": {"a": 4.679, "c": 9.084}, "sites": [["Mg", "2a", 0, 0, 0], ["Ru", "2a", 0, 0, 0.331], ["Ta", "2a", 0, 0, 0.6683], ["O", "4c", 0.1886, 0.1886, 0.4959], ["O", "4c", 0.199, 0.199, 0.1752], ["O", "4c", 0.2049, 0.2049, 0.8234]], "relaxed_in": "r²SCAN", "starting_structure": "a calculated one from the Alexandria database"}, "ground_state": {"method": "r²SCAN", "program": "dft", "energy_above_hull_meV_per_atom": 35, "magnetic_order": "antiferromagnetic"}, "notes_on_the_results": {"notes": ["Where the asymmetry is near 1, Vzz's sign and axis say little.", "The remaining notes are on the crystal's structure and ground state.", "Without a U, the gap in r²SCAN of a compound with moments on an open d shell can be several times too narrow."]}, "run_times": {"this_property": ["r²SCAN single point with electric field gradients (36 atoms, 100 k-points, spin-polarised): 26 s on 16 vCPUs (AMD EPYC)."]}}